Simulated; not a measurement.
{"formula": "RhIr2Sn4", "space_group": "C2/m", "property": "Bader charges", "method": {"name": "r²SCAN, with Bader's analysis of the density", "program": "our DFT code", "known_error": "In our tests on over 100 crystals, our DFT code's and VASP's mean charges of an element differed by 0.01 e in the median, and by about 0.3 e at most, in perchlorates, where our DFT code's match a calculation with all the electrons."}, "notes": ["A Bader charge is not an oxidation state: in a salt it's usually smaller, and in an alloy it also counts how the atoms share the space.", "Our own script averages the atoms' charges, and gives any maximum of the density on a bond between two like atoms of a non-metal or metalloid to those atoms.", "Electrons between the atoms, as in an electride, count as an atom's unless the density has a maximum there.", "The values leave out spin–orbit coupling."], "values": {"mean_charges_e": {"Rh": -0.76, "Ir": -1.05, "Sn": 0.72}, "mean_basin_volumes_Å3": {"Rh": 19.7, "Ir": 22.4, "Sn": 21.0}}, "structure": {"cell": {"a": 12.948, "b": 3.945, "c": 6.324, "beta": 113.27}, "sites": [["Rh", "2a", 0, 0, 0], ["Ir", "4i", 0.2454, 0, 0.3022], ["Sn", "4i", 0.156, 0, 0.8283], ["Sn", "4i", 0.4033, 0, 0.7128]], "relaxed_in": "r²SCAN", "starting_structure": "a calculated one from the Alexandria database"}, "ground_state": {"method": "r²SCAN", "program": "our DFT code", "energy_above_hull_meV_per_atom": 59, "magnetic_order": "none"}, "run_times": {"this_property": ["Our DFT code, r²SCAN single point with Bader charges (7 atoms, 648 k-points): 16 s on 16 vCPUs (Intel Xeon)."]}}